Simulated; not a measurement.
{"formula": "BaBeF4", "space_group": "Pnma", "property": "spin–orbit splittings at the band edges", "method": {"name": "r²SCAN with spin–orbit coupling", "program": "dft", "known_error": "In our tests on 11 semiconductors with no atom heavier than tellurium, r²SCAN's split-off energies were typically 5% under the measured ones (in Carrier and Wei, arXiv:cond-mat/0403409), while its gaps are usually too narrow, and its spin splittings have had only one test against measurement (Sakano et al., arXiv:1205.3005)."}, "notes": ["The bands, and so the gap, were made self-consistent with spin–orbit coupling, with no atom moved.", "The crystal has an inversion, which with time reversal keeps every level twofold, so no band's spins are split.", "Coordinates of k are in the reciprocal axes of the conventional cell.", "The remaining notes are on the crystal's structure and ground state.", "The gap of a halide in r²SCAN is typically 25 to 35% too narrow, by our tests."], "values": {"r²SCAN_gap_without_the_coupling_eV": 8.7, "r²SCAN_gap_with_the_coupling_eV": 8.7, "valence_top_at": "near k = (0, 0, 0.33)", "conduction_bottom_at": "Γ", "valence_spin_splitting_meV": 0, "valence_spin_splitting_coefficient_α_eV_Å": 0, "conduction_spin_splitting_meV": 0, "conduction_spin_splitting_coefficient_α_eV_Å": 0}, "structure": {"cell": {"a": 8.872, "b": 5.264, "c": 7.042}, "sites": [["Ba", "4c", 0.1873, 0.25, 0.1547], ["Be", "4c", 0.0543, 0.25, 0.6934], ["F", "4c", 0.1748, 0.25, 0.5366], ["F", "4c", 0.3896, 0.25, 0.8727], ["F", "8d", 0.08, 0.0123, 0.821]], "relaxed_in": "r²SCAN", "starting_structure": "a guess, made by putting other elements into another crystal's structure, and relaxing or resizing it with learned potentials"}, "ground_state": {"method": "r²SCAN", "program": "dft", "energy_above_hull_meV_per_atom": 0, "magnetic_order": "none"}, "notes_on_the_results": {"notes": ["Without the coupling, neither edge is a threefold level that lies clear of the other bands, so no split-off energy is given.", "The remaining notes are on the crystal's structure and ground state.", "The crystal's relaxation began in space group P2_1/c with 24 atoms in the primitive cell, and ended within 0.03 Å of the higher symmetry of space group Pnma."]}, "run_times": {"this_property": ["r²SCAN+SOC single point with band energies (24 atoms, 36 k-points, with a search for the band edges over many further k-points): 39 s on 16 vCPUs (Intel Xeon)."]}}